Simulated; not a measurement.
{"material": "amorphous In₀.₈La₀.₂O₁.₅ on monolayer MoTe₂", "family": "amorphous insulators on monolayer channels", "design": {"channel": "MoTe2", "host": "In", "guest": "La", "share": 0.2, "nitrogen": 0}, "what": "one periodic stack of amorphous In₀.₈La₀.₂O₁.₅ and monolayer MoTe₂, with two interfaces", "formula": "In48La12Mo12H8O94Te24", "method": "A stack is periodic, with one perfect trigonal prismatic sheet of 12 formula units between the two faces of a film of the insulator. The film was melted and quenched alone by the learned potential PET-MAD, with every mass set to 25 u, and four hydrogens on each face, which extra anions balance (two H₂O in an oxide). Restraints kept it within 21 Å, the anions apart, and each hydrogen on an anion near its face. That potential, with D3's dispersion, laid the sheet on the film and set the stack's height. Then r²SCAN+rVV10 relaxed its atoms for up to about eight steps at Γ, and r²SCAN at one other k-point lined up the sheet and the film's middle by the potentials at their atoms. The insulator's edges are medians over 6 cells of the glass alone, which PET-MAD quenched and r²SCAN relaxed. They are from PBE0 with 1/ε∞ of exact exchange, in one snapshot of PET-MAD's zero-point and 300 K vibrations. The sheet is cut from the 2H crystal, as r²SCAN+rVV10 relaxes that. Its edges are the free sheet's in HSE06, each moved as spin–orbit coupling moves r²SCAN's. The code is our DFT code, but for the crystal, the spin–orbit shifts and the glass's ε∞, which are VASP's.", "check_against_measurements": {"summary": "This method failed its check, against 20 barriers for holes by photoemission on MoS₂ and WS₂ of one or more layers. A change of insulator was 1.31 eV off (root mean square), where 0.5 was allowed and predicting no change gives 1.28. The values were 1.0 eV off, and the worst, one each of TiO₂ and ZnO, 2.5 eV. Three changes of channel on silica were 0.95 eV off, against 0.57. Six conduction edges by internal photoemission were from 0.4 eV too low to 1.4 eV too high. These figures are from before hydrogen was tethered to the anions in the melt. The channel's gap, which the barrier for electrons subtracts, is unchecked, as are the density, the permittivity and the bonds.", "properties": {}}, "caveats": ["The barriers rest on the dipoles of the film's faces, which the potential and the assumed amount of hydrogen set, and the standard errors leave that out. The potential feels no long-range field, and nothing keeps a film unpolarised. So a stack's barriers are for the film's middle, between faces whose own can differ by 2 eV. An insulator that is grown on a sheet may meet it quite differently, and its screening of the sheet's gap isn't included.", "A stack has a gap if r²SCAN gives it over 0.3 eV at its one k-point. The others are averaged in, and the mean is unsound if they are the majority.", "By our own rule, a cell is partly crystallised if its cations' strongest Bragg peak is over half a perfect crystal's. Glassy ones have 0.15 to 0.4 of it, and some lie between.", "The hybrid's gaps of these glasses can miss those of real films by about 2 eV either way. Silica's is 9.9 eV against a measured 8.9 (Afanas'ev and Stesmans, 2000).", "The quick quench leaves defects in some films, such as molecules of water, or silicon with under four anions."], "this_stack": {"electron_barrier_ev": -0.162, "hole_barrier_ev": 1.97, "r2scan_gap_at_one_k_point_ev": 1.426}, "mean_of_all_stacks": {"electron_barrier_ev": 0.03, "hole_barrier_ev": 1.776, "percent_with_a_gap": 100.0}, "partly_crystallised": false, "strongest_bragg_peak_of_the_cations": 0.16, "closest_pair_across_without_hydrogen": {"atoms": "Te–O", "angstrom": 2.98}, "hydrogens_on_no_anion": 0, "oxygens_with_two_or_more_hydrogens": 0, "quench_ps": 15.6, "structure_from_learned_potential": {"lattice_angstrom": [[12.271, 0.0, 0.0], [-6.135, 10.627, 0.0], [0.0, 0.0, 26.029]], "sites_fractional": [["Mo", 0.1486, 0.634, 0.0606], ["Te", 0.8165, 0.3027, 0.9925], ["Te", 0.8128, 0.2978, 0.127], ["Mo", 0.3159, 0.9653, 0.0606], ["Te", 0.9809, 0.6329, 0.9916], ["Te", 0.9809, 0.6314, 0.13], ["Mo", 0.1454, 0.132, 0.0593], ["Te", 0.8119, 0.797, 0.9916], ["Te", 0.8112, 0.7972, 0.1316], ["Mo", 0.3136, 0.4655, 0.06], ["Te", 0.9783, 0.1311, 0.991], ["Te", 0.9823, 0.1332, 0.1296], ["Mo", 0.479, 0.7973, 0.0616], ["Te", 0.1482, 0.467, 0.9911], ["Te", 0.1483, 0.4666, 0.1295], ["Mo", 0.4812, 0.2975, 0.0596], ["Te", 0.1429, 0.9606, 0.9936], ["Te", 0.1462, 0.9642, 0.1275], ["Mo", 0.6458, 0.6319, 0.0613], ["Te", 0.3132, 0.2977, 0.9904], ["Te", 0.314, 0.298, 0.1274], ["Mo", 0.8143, 0.9643, 0.0612], ["Te", 0.48, 0.6321, 0.9914], ["Te", 0.4783, 0.6305, 0.1301], ["Mo", 0.6454, 0.131, 0.0602], ["Te", 0.3146, 0.7988, 0.9912], ["Te", 0.3142, 0.8, 0.1306], ["Mo", 0.8139, 0.468, 0.0609], ["Te", 0.4795, 0.1308, 0.9908], ["Te", 0.481, 0.1317, 0.13], ["Mo", 0.9755, 0.7952, 0.0616], ["Te", 0.6476, 0.4667, 0.9913], ["Te", 0.6447, 0.4637, 0.1302], ["Mo", 0.9829, 0.2998, 0.0601], ["Te", 0.6461, 0.9624, 0.9926], ["Te", 0.647, 0.9657, 0.1299], ["In", 0.4376, 0.1095, 0.6286], ["La", 0.2995, 0.207, 0.8373], ["O", 0.4269, 0.3854, 0.3478], ["O", 0.9963, 0.3008, 0.717], ["O", 0.3629, 0.5826, 0.3453], ["O", 0.5431, 0.025, 0.6217], ["O", 0.9512, 0.0071, 0.7299], ["O", 0.5185, 0.2892, 0.6624], ["O", 0.2865, 0.9576, 0.2395], ["O", 0.168, 0.1806, 0.3131], ["O", 0.4901, 0.1782, 0.5427], ["In", 0.8047, 0.5048, 0.7651], ["In", 0.5019, 0.9124, 0.7506], ["O", 0.4559, 0.5418, 0.6881], ["In", 0.0393, 0.6226, 0.4], ["In", 0.3006, 0.0741, 0.5272], ["O", 0.5388, 0.2658, 0.4134], ["In", 0.548, 0.618, 0.6145], ["O", 0.7139, 0.1563, 0.8986], ["O", 0.1475, 0.3569, 0.3846], ["La", 0.0451, 0.8915, 0.4599], ["O", 0.7125, 0.5184, 0.3755], ["O", 0.3404, 0.358, 0.244], ["O", 0.7022, 0.918, 0.4354], ["O", 0.4752, 0.1561, 0.8224], ["La", 0.534, 0.7564, 0.4915], ["In", 0.5332, 0.4424, 0.4163], ["O", 0.7457, 0.1786, 0.5267], ["O", 0.7803, 0.0516, 0.6775], ["In", 0.4633, 0.0493, 0.2804], ["La", 0.6714, 0.8745, 0.8543], ["In", 0.5074, 0.2274, 0.7443], ["In", 0.7052, 0.3907, 0.631], ["O", 0.3361, 0.3203, 0.4398], ["O", 0.5969, 0.1109, 0.7417], ["O", 0.2002, 0.4688, 0.6447], ["O", 0.6932, 0.4121, 0.2837], ["In", 0.7365, 0.1096, 0.6042], ["O", 0.2872, 0.0203, 0.4497], ["In", 0.7768, 0.6924, 0.4136], ["In", 0.793, 0.2013, 0.7266], ["In", 0.819, 0.6787, 0.6641], ["In", 0.5744, 0.692, 0.3391], ["In", 0.9545, 0.0784, 0.8043], ["O", 0.6972, 0.9431, 0.5578], ["O", 0.5765, 0.4457, 0.4958], ["O", 0.0468, 0.9149, 0.2867], ["O", 0.7796, 0.2769, 0.6523], ["O", 0.8445, 0.1394, 0.3499], ["O", 0.9176, 0.4469, 0.3509], ["O", 0.0931, 0.0688, 0.4093], ["In", 0.196, 0.0714, 0.7189], ["O", 0.3688, 0.7359, 0.4228], ["O", 0.8498, 0.5274, 0.6847], ["In", 0.9879, 0.1469, 0.6708], ["La", 0.0115, 0.4677, 0.653], ["O", 0.1297, 0.3398, 0.5236], ["O", 0.5792, 0.6753, 0.8544], ["O", 0.351, 0.0416, 0.7028], ["O", 0.1366, 0.8908, 0.5379], ["La", 0.524, 0.5624, 0.783], ["O", 0.7925, 0.727, 0.7379], ["O", 0.3861, 0.4258, 0.5915], ["In", 0.7062, 0.3407, 0.3664], ["O", 0.1466, 0.7539, 0.4582], ["In", 0.2544, 0.5031, 0.5671], ["O", 0.9575, 0.6633, 0.7961], ["In", 0.8168, 0.866, 0.575], ["O", 0.9502, 0.207, 0.4564], ["O", 0.7934, 0.3314, 0.7843], ["O", 0.6028, 0.0733, 0.2306], ["La", 0.9599, 0.0176, 0.3352], ["In", 0.4218, 0.8414, 0.6036], ["In", 0.6493, 0.0133, 0.3824], ["O", 0.18, 0.2079, 0.6757], ["O", 0.6144, 0.4275, 0.764], ["O", 0.2263, 0.787, 0.8769], ["O", 0.0031, 0.6552, 0.2569], ["In", 0.759, 0.1401, 0.2761], ["O", 0.4167, 0.4172, 0.8557], ["O", 0.91, 0.7562, 0.5955], ["In", 0.7979, 0.0493, 0.4909], ["O", 0.4172, 0.1922, 0.2892], ["La", 0.938, 0.3742, 0.5148], ["O", 0.5549, 0.8547, 0.3312], ["O", 0.7129, 0.7805, 0.6457], ["O", 0.2809, 0.0408, 0.8923], ["La", 0.1446, 0.6569, 0.813], ["O", 0.7857, 0.3095, 0.4354], ["In", 0.2331, 0.8255, 0.6988], ["In", 0.2641, 0.3861, 0.315], ["O", 0.8591, 0.7006, 0.4819], ["O", 0.1049, 0.5545, 0.5635], ["In", 0.0249, 0.5097, 0.2831], ["O", 0.8078, 0.4499, 0.561], ["O", 0.6023, 0.8166, 0.7625], ["O", 0.4258, 0.679, 0.586], ["O", 0.338, 0.9211, 0.341], ["O", 0.582, 0.6396, 0.4177], ["O", 0.4076, 0.7982, 0.6853], ["O", 0.7842, 0.7983, 0.348], ["O", 0.7942, 0.096, 0.7961], ["O", 0.9881, 0.0111, 0.6161], ["In", 0.3594, 0.9543, 0.8451], ["O", 0.3677, 0.8308, 0.5241], ["O", 0.658, 0.6958, 0.5431], ["In", 0.3587, 0.757, 0.3423], ["In", 0.5121, 0.4027, 0.2765], ["O", 0.1444, 0.6243, 0.7131], ["O", 0.3527, 0.2613, 0.7476], ["O", 0.5423, 0.0231, 0.4438], ["In", 0.3675, 0.3467, 0.6681], ["In", 0.315, 0.6029, 0.6976], ["In", 0.1555, 0.8262, 0.2901], ["In", 0.0581, 0.1582, 0.5604], ["In", 0.609, 0.2028, 0.4791], ["In", 0.1701, 0.7368, 0.5396], ["O", 0.6181, 0.6026, 0.2805], ["O", 0.3118, 0.8493, 0.7734], ["In", 0.3491, 0.8899, 0.4472], ["In", 0.7411, 0.5743, 0.5378], ["O", 0.121, 0.2329, 0.8203], ["O", 0.2134, 0.1814, 0.518], ["O", 0.2655, 0.0832, 0.6069], ["O", 0.0821, 0.8689, 0.6956], ["O", 0.0701, 0.4916, 0.4396], ["In", 0.6585, 0.1587, 0.8249], ["In", 0.263, 0.5329, 0.4239], ["La", 0.8319, 0.663, 0.297], ["In", 0.1242, 0.3751, 0.7788], ["In", 0.0926, 0.9092, 0.6149], ["O", 0.1609, 0.6669, 0.3324], ["O", 0.9643, 0.7344, 0.3786], ["O", 0.357, 0.5377, 0.4927], ["In", 0.1358, 0.2347, 0.4497], ["O", 0.0255, 0.4321, 0.8261], ["O", 0.8723, 0.3343, 0.252], ["In", 0.3884, 0.3739, 0.5164], ["O", 0.2339, 0.8175, 0.6172], ["La", 0.2298, 0.122, 0.2419], ["In", 0.9651, 0.836, 0.7789], ["In", 0.7548, 0.8818, 0.7139], ["O", 0.6678, 0.5379, 0.6178], ["O", 0.1488, 0.4418, 0.2701], ["O", 0.9342, 0.9952, 0.5133], ["In", 0.9473, 0.3122, 0.3926], ["O", 0.295, 0.5356, 0.7732], ["La", 0.3249, 0.1601, 0.3779], ["O", 0.8691, 0.8982, 0.8315], ["O", 0.1385, 0.0042, 0.7938], ["O", 0.9485, 0.2222, 0.6008], ["O", 0.8605, 0.0486, 0.2552], ["O", 0.6328, 0.1506, 0.3343], ["O", 0.5293, 0.9528, 0.8337], ["H", 0.7146, 0.3656, 0.2596], ["H", 0.1376, 0.4047, 0.2365], ["H", 0.8283, 0.999, 0.2245], ["H", 0.8728, 0.3312, 0.2148], ["H", 0.9354, 0.3841, 0.8162], ["H", 0.4564, 0.4916, 0.8773], ["H", 0.6437, 0.1435, 0.9195], ["H", 0.2019, 0.9645, 0.8985]]}, "structure_after_r2scan": {"lattice_angstrom": [[12.271, 0.0, 0.0], [-6.135, 10.627, 0.0], [0.0, 0.0, 26.029]], "sites_fractional": [["Mo", 0.1406, 0.5922, 0.0613], ["Te", 0.8115, 0.2616, 0.9938], ["Te", 0.8086, 0.2551, 0.1278], ["Mo", 0.3114, 0.9244, 0.0607], ["Te", 0.9747, 0.5905, 0.9914], ["Te", 0.9755, 0.5891, 0.1323], ["Mo", 0.139, 0.0883, 0.059], ["Te", 0.8067, 0.755, 0.9931], ["Te", 0.8063, 0.7558, 0.1316], ["Mo", 0.3116, 0.4274, 0.0609], ["Te", 0.9735, 0.0893, 0.99], ["Te", 0.979, 0.0913, 0.1301], ["Mo", 0.4733, 0.7521, 0.0626], ["Te", 0.1433, 0.4259, 0.9918], ["Te", 0.143, 0.4247, 0.1293], ["Mo", 0.4768, 0.2534, 0.0592], ["Te", 0.1371, 0.9161, 0.9934], ["Te", 0.1416, 0.9227, 0.1288], ["Mo", 0.6375, 0.59, 0.0623], ["Te", 0.3089, 0.258, 0.9912], ["Te", 0.31, 0.2559, 0.126], ["Mo", 0.8114, 0.9246, 0.0617], ["Te", 0.4753, 0.5909, 0.9913], ["Te", 0.4729, 0.5883, 0.1331], ["Mo", 0.6387, 0.0893, 0.061], ["Te", 0.3098, 0.7561, 0.9919], ["Te", 0.3081, 0.7577, 0.1311], ["Mo", 0.811, 0.428, 0.0621], ["Te", 0.4748, 0.0876, 0.9901], ["Te", 0.475, 0.0899, 0.1312], ["Mo", 0.9711, 0.7512, 0.0625], ["Te", 0.6438, 0.4263, 0.9923], ["Te", 0.6391, 0.4213, 0.1303], ["Mo", 0.9781, 0.2558, 0.0606], ["Te", 0.6404, 0.9199, 0.9942], ["Te", 0.6419, 0.9238, 0.1306], ["In", 0.4399, 0.1218, 0.6293], ["La", 0.3004, 0.2208, 0.837], ["O", 0.4294, 0.3944, 0.3471], ["O", 0.9964, 0.3113, 0.7162], ["O", 0.3616, 0.5886, 0.343], ["O", 0.545, 0.0372, 0.6206], ["O", 0.9547, 0.0192, 0.7299], ["O", 0.5208, 0.3016, 0.6624], ["O", 0.2781, 0.9512, 0.2532], ["O", 0.1701, 0.1858, 0.3132], ["O", 0.4935, 0.1937, 0.5427], ["In", 0.8071, 0.5151, 0.7655], ["In", 0.4997, 0.9243, 0.7491], ["O", 0.4599, 0.555, 0.6875], ["In", 0.0435, 0.63, 0.3991], ["In", 0.3036, 0.083, 0.5275], ["O", 0.5424, 0.2767, 0.4137], ["In", 0.5522, 0.63, 0.6136], ["O", 0.715, 0.1261, 0.8946], ["O", 0.1496, 0.3636, 0.3844], ["La", 0.0512, 0.9001, 0.4574], ["O", 0.7219, 0.5376, 0.3788], ["O", 0.3367, 0.3601, 0.2428], ["O", 0.7058, 0.9231, 0.4355], ["O", 0.478, 0.1695, 0.8227], ["La", 0.5311, 0.7683, 0.4916], ["In", 0.5357, 0.452, 0.4158], ["O", 0.7486, 0.1893, 0.5267], ["O", 0.7822, 0.0628, 0.6771], ["In", 0.4614, 0.0513, 0.2866], ["La", 0.6702, 0.8899, 0.853], ["In", 0.5108, 0.2416, 0.7444], ["In", 0.7071, 0.4025, 0.6307], ["O", 0.3392, 0.3326, 0.4398], ["O", 0.5969, 0.1234, 0.7407], ["O", 0.2032, 0.4789, 0.6447], ["O", 0.6895, 0.4167, 0.2874], ["In", 0.7386, 0.1204, 0.6039], ["O", 0.2918, 0.0335, 0.4501], ["In", 0.7653, 0.7103, 0.4167], ["In", 0.7929, 0.2129, 0.7258], ["In", 0.8231, 0.6913, 0.6645], ["In", 0.5688, 0.6956, 0.3371], ["In", 0.9544, 0.0917, 0.8036], ["O", 0.6998, 0.9543, 0.5579], ["O", 0.5834, 0.4609, 0.4952], ["O", 0.0375, 0.9271, 0.2825], ["O", 0.782, 0.289, 0.6515], ["O", 0.8453, 0.1485, 0.3504], ["O", 0.9199, 0.4556, 0.3509], ["O", 0.0952, 0.0777, 0.409], ["In", 0.1962, 0.0803, 0.7179], ["O", 0.3698, 0.7406, 0.423], ["O", 0.8517, 0.5382, 0.6849], ["In", 0.9888, 0.1575, 0.6704], ["La", 0.0142, 0.4804, 0.6522], ["O", 0.1305, 0.3483, 0.5233], ["O", 0.5802, 0.6898, 0.8542], ["O", 0.3507, 0.0498, 0.7023], ["O", 0.1379, 0.8995, 0.5363], ["La", 0.5291, 0.5783, 0.7827], ["O", 0.794, 0.7394, 0.7383], ["O", 0.39, 0.4373, 0.5915], ["In", 0.7103, 0.3531, 0.3679], ["O", 0.1506, 0.7633, 0.4566], ["In", 0.2574, 0.5118, 0.567], ["O", 0.9591, 0.6745, 0.7962], ["In", 0.8198, 0.8775, 0.5746], ["O", 0.9518, 0.2152, 0.4561], ["O", 0.7918, 0.3401, 0.7855], ["O", 0.5952, 0.0695, 0.2347], ["La", 0.9597, 0.0283, 0.3344], ["In", 0.423, 0.8534, 0.6026], ["In", 0.6514, 0.0203, 0.3828], ["O", 0.1811, 0.2178, 0.6743], ["O", 0.6174, 0.4408, 0.7635], ["O", 0.2278, 0.8015, 0.8771], ["O", 0.9931, 0.6591, 0.2585], ["In", 0.7572, 0.1504, 0.2766], ["O", 0.417, 0.4306, 0.8543], ["O", 0.9105, 0.7629, 0.594], ["In", 0.8001, 0.0584, 0.4908], ["O", 0.4155, 0.1959, 0.2896], ["La", 0.941, 0.3843, 0.5147], ["O", 0.5545, 0.8615, 0.3314], ["O", 0.7171, 0.7923, 0.6453], ["O", 0.2825, 0.0583, 0.8934], ["La", 0.1457, 0.6686, 0.8144], ["O", 0.7896, 0.3219, 0.4362], ["In", 0.2311, 0.8339, 0.698], ["In", 0.2628, 0.3916, 0.3137], ["O", 0.8647, 0.709, 0.4776], ["O", 0.1089, 0.5645, 0.563], ["In", 0.0231, 0.5169, 0.2815], ["O", 0.8143, 0.4633, 0.5612], ["O", 0.6005, 0.8272, 0.7605], ["O", 0.4285, 0.6907, 0.5859], ["O", 0.3485, 0.9323, 0.3546], ["O", 0.572, 0.6458, 0.4166], ["O", 0.407, 0.8103, 0.6839], ["O", 0.783, 0.8066, 0.3491], ["O", 0.7924, 0.1042, 0.7933], ["O", 0.99, 0.0194, 0.6159], ["In", 0.3547, 0.9684, 0.8433], ["O", 0.3717, 0.8447, 0.5226], ["O", 0.663, 0.7084, 0.5413], ["In", 0.3582, 0.7633, 0.3423], ["In", 0.5078, 0.4034, 0.275], ["O", 0.1453, 0.6325, 0.7128], ["O", 0.3539, 0.2716, 0.7466], ["O", 0.5505, 0.0318, 0.446], ["In", 0.3685, 0.3595, 0.6684], ["In", 0.3192, 0.6157, 0.6967], ["In", 0.1327, 0.8254, 0.3002], ["In", 0.0626, 0.1677, 0.5607], ["In", 0.6124, 0.2124, 0.4796], ["In", 0.1748, 0.7469, 0.5375], ["O", 0.6132, 0.6059, 0.2796], ["O", 0.308, 0.8584, 0.7725], ["In", 0.3537, 0.9027, 0.4421], ["In", 0.7489, 0.5889, 0.5378], ["O", 0.1235, 0.2445, 0.8173], ["O", 0.2195, 0.1936, 0.5186], ["O", 0.2663, 0.0899, 0.6066], ["O", 0.0792, 0.876, 0.6941], ["O", 0.0733, 0.4995, 0.4395], ["In", 0.6578, 0.1661, 0.8253], ["In", 0.2672, 0.5389, 0.4237], ["La", 0.8238, 0.665, 0.2978], ["In", 0.1285, 0.3889, 0.7764], ["In", 0.0939, 0.9161, 0.6133], ["O", 0.1636, 0.6723, 0.3307], ["O", 0.9964, 0.7599, 0.3698], ["O", 0.3598, 0.547, 0.4936], ["In", 0.1379, 0.243, 0.4504], ["O", 0.0285, 0.4421, 0.8249], ["O", 0.8609, 0.3452, 0.2515], ["In", 0.3951, 0.3843, 0.5167], ["O", 0.2324, 0.825, 0.6161], ["La", 0.2232, 0.1147, 0.2429], ["In", 0.9662, 0.8478, 0.7797], ["In", 0.7563, 0.8936, 0.7137], ["O", 0.6717, 0.5502, 0.6173], ["O", 0.1382, 0.4385, 0.2702], ["O", 0.938, 0.0048, 0.5127], ["In", 0.95, 0.3212, 0.3927], ["O", 0.3001, 0.548, 0.772], ["La", 0.327, 0.1702, 0.3778], ["O", 0.8722, 0.9126, 0.8317], ["O", 0.1439, 0.0118, 0.793], ["O", 0.9505, 0.2314, 0.5999], ["O", 0.8636, 0.0653, 0.2552], ["O", 0.6343, 0.1599, 0.3365], ["O", 0.523, 0.9625, 0.831], ["H", 0.7202, 0.3766, 0.2638], ["H", 0.1397, 0.4144, 0.2349], ["H", 0.8302, 0.0123, 0.2253], ["H", 0.8625, 0.339, 0.2144], ["H", 0.9383, 0.3951, 0.8154], ["H", 0.4543, 0.5027, 0.8771], ["H", 0.6461, 0.1039, 0.9181], ["H", 0.2022, 0.9841, 0.9005]]}, "definitions": "The barrier for holes is the channel's valence edge less the insulator's, and that for electrons is the insulator's conduction edge less the channel's. By our own rule, the glass's valence edge passes over one filled level for every 20 anions, which in oxides usually puts it 0.2 to 0.7 eV under the highest, and with nitrogen can put it further. Its conduction edge passes over up to as many empty levels that are spread over fewer than ten atoms.", "run_times": ["r²SCAN and HSE06 on the channel in our DFT code, 2 runs (3 to 12 atoms): 17 to 235 s each on 16 vCPUs (AMD EPYC, Intel Xeon).", "melt, quench and vibrations of the glass with PET-MAD, 6 runs (110 atoms): 834 to 1,153 s each on 4 vCPUs (Intel Xeon).", "r²SCAN relaxation of the glass in our DFT code, 6 runs (110 atoms): 163 to 472 s each on 16 vCPUs (AMD EPYC, Intel Xeon).", "levels of the glass in our DFT code, once with HSE06 and twice with dielectric-dependent PBE0, 6 runs (110 atoms): 335 to 518 s each on 16 vCPUs (AMD EPYC).", "melt and quench of the film with PET-MAD, 16 runs (162 atoms): 1,438 to 3,337 s each on 4 vCPUs (AMD EPYC, Intel Xeon).", "relaxation of the sheet on the film with PET-MAD and D3, 16 runs (198 atoms): 345 to 1,039 s each on 4 vCPUs (AMD EPYC, Intel Xeon).", "r²SCAN+rVV10 relaxation of the stack in our DFT code, 16 runs (198 atoms): 108 to 291 s each on 16 vCPUs (AMD EPYC, Intel Xeon)."]}